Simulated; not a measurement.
{"formula": "Y4Ni3Ru", "space_group": "P4/mmm", "property": "optical response and colour of a metal", "method": {"name": "r²SCAN", "program": "dft", "known_error": "In our tests on 21 metals, its reflectance near 633 nm missed the measured one by 4 percentage points in the median, but by 19 to 28 in copper, TiN and AuAl₂, and in an earlier test by 38 in VN."}, "notes": ["The spectrum is that of independent particles, without local fields or spin–orbit coupling. The free electrons' damping isn't calculated, but taken as 0.1 eV. The transitions between bands are smeared by 0.1 eV, and their lifetimes, which would smooth peaks and dips, are left out.", "A reflectance is a flat surface's at normal incidence, and the colour is that of its mirror reflection in daylight. They and ε are means over polarisations. The film is free-standing and has that mean ε, and the sunlight is AM1.5G. The sphere is far smaller than the wavelength, and a value for a range is a mean over photon energy.", "The lowest plasmon is taken as the first energy at which ε₁ rises through zero with an ε₂ under 2, or under 5 if that zero is sharp. The strongest peak of energy loss can lie far higher. Over 8 eV ε₁ often grazes zero, so the plasmon can be many eV wide, and another zero could have counted. Its energy hasn't been tested against measurement."], "values": {"unscreened_plasma_energy_of_free_electrons_eV": 4.76, "least_unscreened_plasma_energy_over_polarisations_eV": 4.39, "polarisation_of_plasmon_and_onset": "along c", "lowest_plasmon_eV": 10.46, "interband_onset_eV": null, "reflectance_percent": {"450 nm": 43, "550 nm": 45, "633 nm": 51, "650 nm": 52}, "permittivity_at_633_nm": {"ε1": -2.7, "ε2": 12}, "interband_ε2": {"0.5 eV": 61, "0.75 eV": 43, "1 eV": 33, "1.25 eV": 22, "1.5 eV": 15, "2 eV": 12, "3 eV": 10, "5 eV": 11}, "plasmonic_quality_−ε1/ε2_at_633_nm": 0.23, "colour_CIELAB": {"L*": 74, "a*": 2, "b*": 3, "C*": 4}, "sunlight_absorbed_by_an_opaque_piece_percent": 41, "daylight_through_a_10_nm_film_percent": 35, "width_of_hyperbolic_range_eV": 0.0, "absorption_of_a_small_sphere_in_water_um2_per_um3": {"400 to 700 nm": 21, "700 to 1350 nm": 6.6}, "mean_interband_ε2_from_800_to_2500_nm": 33}, "structure": {"cell": {"a": 3.372, "c": 13.54}, "sites": [["Y", "2g", 0, 0, 0.1244], ["Y", "2g", 0, 0, 0.3757], ["Ni", "1c", 0.5, 0.5, 0], ["Ni", "2h", 0.5, 0.5, 0.2477], ["Ru", "1d", 0.5, 0.5, 0.5]], "relaxed_in": "r²SCAN", "starting_structure": "a calculated one from the Alexandria database"}, "ground_state": {"method": "r²SCAN", "program": "dft", "energy_above_hull_meV_per_atom": 31, "magnetic_order": "none"}, "notes_on_the_results": {"notes": ["The free electrons' plasma energy is 4.76 eV (4.4 across c and 5.4 along c). The plasmon is given for light polarised along c, where the crystal conducts best. That polarisation's ε₁ first rises through zero at 2.21 eV, but with an ε₂ of 10 that is too damped to count as a plasmon. The lowest zero that is sharp, or has little loss, is the plasmon at 10.46 eV.", "Up to 8 eV, the mean ε₂ of the transitions between bands has a local peak of 11 at 5.1 eV. For light polarised along c, the ε₂ of the transitions between bands is already over 1 at 0.3 eV, the lowest energy that is looked at, so no onset is given. A clear window, in which it stays under 1 just above the plasmon, is looked for only where the plasmon lies under 5 eV.", "At 633 nm, depending on the polarisation, it reflects 52% across c and 48% along c, a contrast of 3 points by the unrounded values.", "The absorption of a small sphere of it in water has no strong, clear peak between 0.5 and 5 eV, but rises to 45 μm² per μm³ by 5 eV. The sphere's plasmon needs ε₁ near −3.5 and a small ε₂.", "From 2.22 eV to 2.55 eV, ε₁ is negative for one polarisation and positive for another, and that is the widest of several such stretches. But to count as hyperbolic it has to be larger in size than ε₂ in both, and no such range is 0.05 eV wide. Within that stretch it comes nearest at 2.42 eV, where ε is −0.75 + 13i across c and 0.70 + 12i along c."]}, "run_times": {"this_property": ["r²SCAN single point with independent-particle optics (8 atoms, 392 k-points, 145 bands, k·p interpolation between the k-points): 95 s on 4 vCPUs (AMD EPYC)."]}}